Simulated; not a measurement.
{"formula": "CeCr(AsO4)2", "space_group": "P-3", "property": "electric field gradients and quadrupole couplings", "method": {"name": "r²SCAN+U (U = 1 eV on Ce and 1 eV on Cr)", "program": "dft", "known_error": "In our tests on 74 crystals, none a known magnet or with a U, 83 quadrupole couplings lay typically 10% from the measured ones, but small ones can be far off, and in four salts with nearly degenerate d orbitals Fe's Mössbauer splittings were mostly 1.6 to 3 times too large."}, "notes": ["The gradients are for atoms at rest. Vzz is the tensor's principal value of largest size. A coupling is the size of eQVzz/h, for the isotope's tabulated quadrupole moment Q (Stone, IAEA, INDC(NDS)-0833, 2021). A site's number counts its element's sites in the structure's order.", "Spin–orbit coupling is left out, which can move the gradients at and beside Ce. In our tests it moved some heavy elements' by next to nothing, and Bi's in Bi₂Se₃ by over half.", "The gradients are those of the magnetic state, whose order, uneven filling of the orbitals or slight distortion can give a site a gradient or an asymmetry that the structure's symmetry forbids. Where it makes a site's atoms differ, the largest is given. An NQR line leaves out the hyperfine field of that order, which would split it.", "The remaining notes are on the crystal's structure and ground state.", "In our tests on oxides, the gap in r²SCAN with a U missed measured ones by 0.5 eV on average, and was about as often too wide as too narrow.", "r²SCAN+U can choose the wrong magnetic order, or give one to a crystal that really has none.", "With a U, an order of the d orbitals can distort a crystal far more than it really does."], "caution": "The crystal's structure or ground state is in some doubt; see the notes after the results.", "structure": {"cell": {"a": 5.051, "c": 6.92}, "sites": [["Ce", "1a", 0, 0, 0], ["Cr", "1b", 0, 0, 0.5], ["As", "2d", "1/3", "2/3", 0.2528], ["O", "2d", "1/3", "2/3", 0.0105], ["O", "6g", 0.0485, 0.3162, 0.3159]], "relaxed_in": "r²SCAN+U (U = 1 eV on Ce and 1 eV on Cr)", "starting_structure": "a calculated one from the Alexandria database"}, "values": {"sites": {"Ce": {"Vzz_1e21_V_per_m2": null}, "Cr": {"Vzz_1e21_V_per_m2": -1.66, "asymmetry": 0.0, "isotope": "53Cr", "quadrupole_coupling_size_MHz": 6.03, "highest_NQR_line_MHz": 3.02}, "As": {"Vzz_1e21_V_per_m2": -2.89, "asymmetry": 0.0, "Vzz_axis": "along c (towards a neighbouring O)", "isotope": "75As", "quadrupole_coupling_size_MHz": 21.8, "highest_NQR_line_MHz": 10.9}, "O1": {"Vzz_1e21_V_per_m2": 11.0, "asymmetry": 0.0, "isotope": "17O", "quadrupole_coupling_size_MHz": 6.82, "highest_NQR_line_MHz": 2.05}, "O2": {"Vzz_1e21_V_per_m2": 12.3, "asymmetry": 0.27, "isotope": "17O", "quadrupole_coupling_size_MHz": 7.63, "highest_NQR_line_MHz": 2.26}}}, "ground_state": {"method": "r²SCAN+U", "program": "dft", "energy_above_hull_meV_per_atom": 75, "magnetic_order": "ferromagnetic", "kind_of_order_is_decided_in_this_method": false}, "notes_on_the_results": {"notes": ["In 10²¹ V/m², Vzz comes out as −11.9 (asymmetry 0.00) at Ce. That isn't given as a value, since the f shell may be partly filled, and this calculation can't be relied on for which of its orbitals are filled.", "By Löwdin's projections, As's p orbital along the axis of Vzz holds 0.67 electrons, and the two across it 0.67 each on average. These counts move charge from anions to cations, so they compare only between sites with like neighbours, and to about 0.03 electron. In our tests an imbalance of under 0.2 electron followed the gradient poorly.", "The remaining notes are on the crystal's structure and ground state.", "The crystal's relaxation moved far from the starting structure.", "The crystal's relaxation began in space group P-3m1 with 12 atoms in the primitive cell, and didn't keep that symmetry.", "The magnetic order is undecided, since the lowest states are too close to rank with confidence.", "The electrons with a U may settle in several states, and this is the lowest that a search found in this cell."]}, "run_times": {"this_property": ["r²SCAN+U single point with electric field gradients (12 atoms, 288 k-points, spin-polarised): 19 s on 16 vCPUs (Intel Xeon).", "r²SCAN+U single point (12 atoms, 288 k-points, spin-polarised): 50 s on 16 vCPUs (Intel Xeon).", "Together these used 18 vCPU-minutes."]}}